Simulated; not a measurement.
{"formula": "La2Si2O7", "space_group": "P-1", "property": "shifts of the vibrations at Γ with pressure", "method": {"name": "harmonic modes at Γ, from force constants by perturbation theory in r²SCAN, in cells with 2% less and more volume, with the shape and atoms relaxed", "program": "The DFT code, with our own scripts for the modes and their slopes", "known_error": "In our tests on 14 insulators without moments, half of 62 measured slopes, all under 10 cm⁻¹ per GPa, were met within 0.4, and nine in ten within 1.1."}, "notes": ["A Grüneisen parameter is −d ln ν/d ln V, and a slope is that times the frequency over the bulk modulus, both at zero pressure and 0 K.", "In our tests, two codes' Grüneisen parameters differed by up to 0.15 for lines above 170 cm⁻¹, and mostly by up to 0.4 for those from 90 to 150, and none under 90 was compared. For a line near 90 cm⁻¹ that pressure softens fast, they were −5.9 and −4.4.", "Polar modes are taken at their transverse frequencies.", "The cell's angles change too, so the axes' changes needn't add up to the volume's.", "The remaining notes are on the crystal's structure and ground state.", "The gap in r²SCAN is typically 20 to 30% too narrow, by our tests."], "structure": {"cell": {"a": 6.82, "b": 6.875, "c": 12.517, "alpha": 82.84, "beta": 88.3, "gamma": 88.88}, "sites": [["La", "2i", 0.0809, 0.3337, 0.1558], ["La", "2i", 0.2377, 0.7152, 0.3517], ["La", "2i", 0.3226, 0.2631, 0.8615], ["La", "2i", 0.3692, 0.8671, 0.6394], ["Si", "2i", 0.1625, 0.8141, 0.0885], ["Si", "2i", 0.1634, 0.1942, 0.4118], ["Si", "2i", 0.2268, 0.3956, 0.6068], ["Si", "2i", 0.4302, 0.7844, 0.8962], ["O", "2i", 0.0037, 0.3266, 0.9517], ["O", "2i", 0.0182, 0.8663, 0.6546], ["O", "2i", 0.0608, 0.9817, 0.1499], ["O", "2i", 0.0766, 0.4155, 0.7086], ["O", "2i", 0.0926, 0.2832, 0.5242], ["O", "2i", 0.2937, 0.6384, 0.8385], ["O", "2i", 0.2974, 0.3521, 0.3363], ["O", "2i", 0.2995, 0.9035, 0.9827], ["O", "2i", 0.3035, 0.5971, 0.5423], ["O", "2i", 0.3085, 0.67, 0.1655], ["O", "2i", 0.3072, 0.0053, 0.447], ["O", "2i", 0.3804, 0.3151, 0.045], ["O", "2i", 0.4026, 0.2505, 0.6531], ["O", "2i", 0.4886, 0.9621, 0.8039]], "relaxed_in": "r²SCAN", "starting_structure": "a measured one from the Crystallography Open Database"}, "values": {"highest_mode_slope_cm-1_per_GPa": 5.4, "highest_mode_gruneisen_parameter": 0.43, "least_gruneisen_parameter_of_modes_from_50_cm-1": null, "modes": [{"frequency_cm-1": 50, "symmetry": "Ag", "allowed_in": "Raman", "gruneisen_parameter": null, "slope_cm-1_per_GPa": null, "kinetic_energy_and_motion": "La 79%, O 16%"}, {"frequency_cm-1": 57, "symmetry": "Au", "allowed_in": "infrared", "gruneisen_parameter": 4.9, "slope_cm-1_per_GPa": 3.4, "kinetic_energy_and_motion": "La 65%, O 26%"}, {"frequency_cm-1": 63, "symmetry": "Au", "allowed_in": "infrared", "gruneisen_parameter": 1.0, "slope_cm-1_per_GPa": 0.8, "kinetic_energy_and_motion": "La 64%, O 23%"}, {"frequency_cm-1": 69, "symmetry": "Ag", "allowed_in": "Raman", "gruneisen_parameter": 2.0, "slope_cm-1_per_GPa": 1.7, "kinetic_energy_and_motion": "La 87%"}, {"frequency_cm-1": 72, "symmetry": "Au", "allowed_in": "infrared", "gruneisen_parameter": 3.5, "slope_cm-1_per_GPa": 3.1, "kinetic_energy_and_motion": "La 69%, O 24%"}, {"frequency_cm-1": 75, "symmetry": "Ag", "allowed_in": "Raman", "gruneisen_parameter": 1.8, "slope_cm-1_per_GPa": 1.7, "kinetic_energy_and_motion": "La 81%"}, {"frequency_cm-1": 77, "symmetry": "Ag", "allowed_in": "Raman", "gruneisen_parameter": 2.2, "slope_cm-1_per_GPa": 2.0, "kinetic_energy_and_motion": "La 79%, O 15%"}, {"frequency_cm-1": 88, "symmetry": "Au", "allowed_in": "infrared", "gruneisen_parameter": 0.2, "slope_cm-1_per_GPa": 0.2, "kinetic_energy_and_motion": "La 77%, O 19%"}, {"frequency_cm-1": 95, "symmetry": "Ag", "allowed_in": "Raman", "gruneisen_parameter": 1.5, "slope_cm-1_per_GPa": 1.8, "kinetic_energy_and_motion": "La 86%"}, {"frequency_cm-1": 97, "symmetry": "Ag", "allowed_in": "Raman", "gruneisen_parameter": 2.0, "slope_cm-1_per_GPa": 2.4, "kinetic_energy_and_motion": "La 88%"}, {"frequency_cm-1": 103, "symmetry": "Ag", "allowed_in": "Raman", "gruneisen_parameter": 2.0, "slope_cm-1_per_GPa": 2.5, "kinetic_energy_and_motion": "La 83%"}, {"frequency_cm-1": 103, "symmetry": "Au", "allowed_in": "infrared", "gruneisen_parameter": 0.7, "slope_cm-1_per_GPa": 0.9, "kinetic_energy_and_motion": "La 78%, O 17%"}, {"frequency_cm-1": 112, "symmetry": "Au", "allowed_in": "infrared", "gruneisen_parameter": 2.3, "slope_cm-1_per_GPa": 3.1, "kinetic_energy_and_motion": "La 87%"}, {"frequency_cm-1": 114, "symmetry": "Ag", "allowed_in": "Raman", "gruneisen_parameter": 2.5, "slope_cm-1_per_GPa": 3.6, "kinetic_energy_and_motion": "La 78%, O 17%"}, {"frequency_cm-1": 119, "symmetry": "Au", "allowed_in": "infrared", "gruneisen_parameter": 3.0, "slope_cm-1_per_GPa": 4.3, "kinetic_energy_and_motion": "La 86%"}, {"frequency_cm-1": 120, "symmetry": "Ag", "allowed_in": "Raman", "gruneisen_parameter": 0.9, "slope_cm-1_per_GPa": 1.3, "kinetic_energy_and_motion": "La 78%"}, {"frequency_cm-1": 133, "symmetry": "Au", "allowed_in": "infrared", "gruneisen_parameter": 1.5, "slope_cm-1_per_GPa": 2.4, "kinetic_energy_and_motion": "La 48%, O 45%"}, {"frequency_cm-1": 139, "symmetry": "Ag", "allowed_in": "Raman", "gruneisen_parameter": 1.5, "slope_cm-1_per_GPa": 2.6, "kinetic_energy_and_motion": "La 53%, O 38%"}, {"frequency_cm-1": 140, "symmetry": "Ag", "allowed_in": "Raman", "gruneisen_parameter": 2.5, "slope_cm-1_per_GPa": 4.4, "kinetic_energy_and_motion": "La 64%, O 28%"}, {"frequency_cm-1": 144, "symmetry": "Ag", "allowed_in": "Raman", "gruneisen_parameter": 1.3, "slope_cm-1_per_GPa": 2.3, "kinetic_energy_and_motion": "La 55%, O 38%"}, {"frequency_cm-1": 147, "symmetry": "Au", "allowed_in": "infrared", "gruneisen_parameter": 1.9, "slope_cm-1_per_GPa": 3.4, "kinetic_energy_and_motion": "La 67%, O 26%"}, {"frequency_cm-1": 148, "symmetry": "Ag", "allowed_in": "Raman", "gruneisen_parameter": 1.3, "slope_cm-1_per_GPa": 2.4, "kinetic_energy_and_motion": "La 45%, O 45%"}, {"frequency_cm-1": 150, "symmetry": "Au", "allowed_in": "infrared", "gruneisen_parameter": 2.6, "slope_cm-1_per_GPa": 4.8, "kinetic_energy_and_motion": "La 53%, O 37%"}, {"frequency_cm-1": 156, "symmetry": "Au", "allowed_in": "infrared", "gruneisen_parameter": 1.2, "slope_cm-1_per_GPa": 2.3, "kinetic_energy_and_motion": "O 59%, La 30%"}, {"frequency_cm-1": 159, "symmetry": "Ag", "allowed_in": "Raman", "gruneisen_parameter": 1.8, "slope_cm-1_per_GPa": 3.5, "kinetic_energy_and_motion": "O 54%, La 34%"}, {"frequency_cm-1": 160, "symmetry": "Au", "allowed_in": "infrared", "gruneisen_parameter": 1.3, "slope_cm-1_per_GPa": 2.6, "kinetic_energy_and_motion": "La 66%, O 27%"}, {"frequency_cm-1": 171, "symmetry": "Ag", "allowed_in": "Raman", "gruneisen_parameter": 2.35, "slope_cm-1_per_GPa": 5.0, "kinetic_energy_and_motion": "O 65%, La 18%, Si 17%"}, {"frequency_cm-1": 171, "symmetry": "Au", "allowed_in": "infrared", "gruneisen_parameter": 2.07, "slope_cm-1_per_GPa": 4.4, "kinetic_energy_and_motion": "O 51%, La 31%, Si 18%; stretches La–O"}, {"frequency_cm-1": 176, "symmetry": "Ag", "allowed_in": "Raman", "gruneisen_parameter": 2.21, "slope_cm-1_per_GPa": 4.8, "kinetic_energy_and_motion": "O 76%, Si 15%"}, {"frequency_cm-1": 182, "symmetry": "Au", "allowed_in": "infrared", "gruneisen_parameter": 1.0, "slope_cm-1_per_GPa": 2.2, "kinetic_energy_and_motion": "O 54%, La 30%, Si 16%"}, {"frequency_cm-1": 184, "symmetry": "Ag", "allowed_in": "Raman", "gruneisen_parameter": 1.7, "slope_cm-1_per_GPa": 3.9, "kinetic_energy_and_motion": "O 67%, La 17%, Si 16%; stretches La–O"}, {"frequency_cm-1": 185, "symmetry": "Au", "allowed_in": "infrared", "gruneisen_parameter": 2.15, "slope_cm-1_per_GPa": 4.9, "kinetic_energy_and_motion": "O 77%"}, {"frequency_cm-1": 189, "symmetry": "Ag", "allowed_in": "Raman", "gruneisen_parameter": 1.51, "slope_cm-1_per_GPa": 3.5, "kinetic_energy_and_motion": "O 70%, Si 16%"}, {"frequency_cm-1": 192, "symmetry": "Au", "allowed_in": "infrared", "gruneisen_parameter": 1.46, "slope_cm-1_per_GPa": 3.5, "kinetic_energy_and_motion": "O 61%, La 27%; stretches La–O"}, {"frequency_cm-1": 194, "symmetry": "Ag", "allowed_in": "Raman", "gruneisen_parameter": 1.71, "slope_cm-1_per_GPa": 4.1, "kinetic_energy_and_motion": "O 61%, Si 22%, La 17%"}, {"frequency_cm-1": 198, "symmetry": "Ag", "allowed_in": "Raman", "gruneisen_parameter": 2.54, "slope_cm-1_per_GPa": 6.2, "kinetic_energy_and_motion": "O 65%, Si 20%, La 15%; stretches La–O"}, {"frequency_cm-1": 208, "symmetry": "Au", "allowed_in": "infrared", "gruneisen_parameter": 1.2, "slope_cm-1_per_GPa": 3.1, "kinetic_energy_and_motion": "O 63%, La 22%"}, {"frequency_cm-1": 211, "symmetry": "Ag", "allowed_in": "Raman", "gruneisen_parameter": 1.32, "slope_cm-1_per_GPa": 3.4, "kinetic_energy_and_motion": "O 69%, Si 20%"}, {"frequency_cm-1": 217, "symmetry": "Au", "allowed_in": "infrared", "gruneisen_parameter": 1.8, "slope_cm-1_per_GPa": 4.8, "kinetic_energy_and_motion": "O 86%; bends Si₂O₇ groups"}, {"frequency_cm-1": 220, "symmetry": "Ag", "allowed_in": "Raman", "gruneisen_parameter": 1.9, "slope_cm-1_per_GPa": 5.2, "kinetic_energy_and_motion": "O 70%, La 17%; stretches La–O"}, {"frequency_cm-1": 221, "symmetry": "Au", "allowed_in": "infrared", "gruneisen_parameter": 1.7, "slope_cm-1_per_GPa": 4.6, "kinetic_energy_and_motion": "O 73%, La 16%; stretches La–O"}, {"frequency_cm-1": 226, "symmetry": "Au", "allowed_in": "infrared", "gruneisen_parameter": 1.37, "slope_cm-1_per_GPa": 3.8, "kinetic_energy_and_motion": "O 78%; stretches La–O"}, {"frequency_cm-1": 228, "symmetry": "Au", "allowed_in": "infrared", "gruneisen_parameter": 1.74, "slope_cm-1_per_GPa": 4.9, "kinetic_energy_and_motion": "O 88%; bends Si₂O₇ groups"}, {"frequency_cm-1": 229, "symmetry": "Ag", "allowed_in": "Raman", "gruneisen_parameter": 1.69, "slope_cm-1_per_GPa": 4.8, "kinetic_energy_and_motion": "O 75%; stretches La–O"}, {"frequency_cm-1": 234, "symmetry": "Ag", "allowed_in": "Raman", "gruneisen_parameter": 1.51, "slope_cm-1_per_GPa": 4.4, "kinetic_energy_and_motion": "O 86%; bends Si₂O₇ groups"}, {"frequency_cm-1": 240, "symmetry": "Au", "allowed_in": "infrared", "gruneisen_parameter": 1.3, "slope_cm-1_per_GPa": 3.9, "kinetic_energy_and_motion": "O 84%; stretches La–O"}, {"frequency_cm-1": 242, "symmetry": "Ag", "allowed_in": "Raman", "gruneisen_parameter": 1.44, "slope_cm-1_per_GPa": 4.3, "kinetic_energy_and_motion": "O 80%; stretches La–O"}, {"frequency_cm-1": 245, "symmetry": "Au", "allowed_in": "infrared", "gruneisen_parameter": 1.73, "slope_cm-1_per_GPa": 5.2, "kinetic_energy_and_motion": "O 79%; stretches La–O"}, {"frequency_cm-1": 248, "symmetry": "Au", "allowed_in": "infrared", "gruneisen_parameter": 1.67, "slope_cm-1_per_GPa": 5.1, "kinetic_energy_and_motion": "O 78%; stretches La–O"}, {"frequency_cm-1": 250, "symmetry": "Ag", "allowed_in": "Raman", "gruneisen_parameter": 1.72, "slope_cm-1_per_GPa": 5.3, "kinetic_energy_and_motion": "O 79%; stretches La–O"}, {"frequency_cm-1": 253, "symmetry": "Ag", "allowed_in": "Raman", "gruneisen_parameter": 1.43, "slope_cm-1_per_GPa": 4.5, "kinetic_energy_and_motion": "O 77%, Si 15%; stretches La–O"}, {"frequency_cm-1": 254, "symmetry": "Au", "allowed_in": "infrared", "gruneisen_parameter": 1.38, "slope_cm-1_per_GPa": 4.3, "kinetic_energy_and_motion": "O 78%; stretches La–O"}, {"frequency_cm-1": 259, "symmetry": "Au", "allowed_in": "infrared", "gruneisen_parameter": 1.79, "slope_cm-1_per_GPa": 5.7, "kinetic_energy_and_motion": "O 82%; bends Si₂O₇ groups"}, {"frequency_cm-1": 263, "symmetry": "Ag", "allowed_in": "Raman", "gruneisen_parameter": 1.32, "slope_cm-1_per_GPa": 4.3, "kinetic_energy_and_motion": "O 81%; stretches La–O"}, {"frequency_cm-1": 270, "symmetry": "Ag", "allowed_in": "Raman", "gruneisen_parameter": 1.15, "slope_cm-1_per_GPa": 3.9, "kinetic_energy_and_motion": "O 87%; bends Si₂O₇ groups"}, {"frequency_cm-1": 277, "symmetry": "Ag", "allowed_in": "Raman", "gruneisen_parameter": 1.28, "slope_cm-1_per_GPa": 4.4, "kinetic_energy_and_motion": "O 77%, Si 16%; stretches La–O"}, {"frequency_cm-1": 283, "symmetry": "Au", "allowed_in": "infrared", "gruneisen_parameter": 0.85, "slope_cm-1_per_GPa": 3.0, "kinetic_energy_and_motion": "O 75%, Si 21%"}, {"frequency_cm-1": 300, "symmetry": "Ag", "allowed_in": "Raman", "gruneisen_parameter": 0.79, "slope_cm-1_per_GPa": 2.9, "kinetic_energy_and_motion": "O 85%; bends Si₂O₇ groups"}, {"frequency_cm-1": 305, "symmetry": "Au", "allowed_in": "infrared", "gruneisen_parameter": 0.9, "slope_cm-1_per_GPa": 3.4, "kinetic_energy_and_motion": "O 87%; bends Si₂O₇ groups"}, {"frequency_cm-1": 317, "symmetry": "Au", "allowed_in": "infrared", "gruneisen_parameter": 0.52, "slope_cm-1_per_GPa": 2.1, "kinetic_energy_and_motion": "O 93%; bends Si₂O₇ groups"}, {"frequency_cm-1": 326, "symmetry": "Ag", "allowed_in": "Raman", "gruneisen_parameter": 0.64, "slope_cm-1_per_GPa": 2.6, "kinetic_energy_and_motion": "O 87%; bends Si₂O₇ groups"}, {"frequency_cm-1": 330, "symmetry": "Au", "allowed_in": "infrared", "gruneisen_parameter": 0.82, "slope_cm-1_per_GPa": 3.4, "kinetic_energy_and_motion": "O 92%; bends Si₂O₇ groups"}, {"frequency_cm-1": 335, "symmetry": "Ag", "allowed_in": "Raman", "gruneisen_parameter": 0.7, "slope_cm-1_per_GPa": 2.9, "kinetic_energy_and_motion": "O 90%; bends Si₂O₇ groups"}, {"frequency_cm-1": 341, "symmetry": "Ag", "allowed_in": "Raman", "gruneisen_parameter": 0.85, "slope_cm-1_per_GPa": 3.6, "kinetic_energy_and_motion": "O 92%; bends Si₂O₇ groups"}, {"frequency_cm-1": 343, "symmetry": "Au", "allowed_in": "infrared", "gruneisen_parameter": 0.29, "slope_cm-1_per_GPa": 1.2, "kinetic_energy_and_motion": "O 88%; bends Si₂O₇ groups"}, {"frequency_cm-1": 349, "symmetry": "Au", "allowed_in": "infrared", "gruneisen_parameter": 0.47, "slope_cm-1_per_GPa": 2.0, "kinetic_energy_and_motion": "O 89%; bends Si₂O₇ groups"}, {"frequency_cm-1": 360, "symmetry": "Ag", "allowed_in": "Raman", "gruneisen_parameter": 0.26, "slope_cm-1_per_GPa": 1.1, "kinetic_energy_and_motion": "O 88%; bends Si₂O₇ groups"}, {"frequency_cm-1": 373, "symmetry": "Au", "allowed_in": "infrared", "gruneisen_parameter": 0.36, "slope_cm-1_per_GPa": 1.6, "kinetic_energy_and_motion": "O 86%; bends Si₂O₇ groups"}, {"frequency_cm-1": 387, "symmetry": "Ag", "allowed_in": "Raman", "gruneisen_parameter": -0.02, "slope_cm-1_per_GPa": -0.1, "kinetic_energy_and_motion": "O 83%; bends Si₂O₇ groups"}, {"frequency_cm-1": 402, "symmetry": "Au", "allowed_in": "infrared", "gruneisen_parameter": 0.61, "slope_cm-1_per_GPa": 3.0, "kinetic_energy_and_motion": "O 89%; bends Si₂O₇ groups"}, {"frequency_cm-1": 408, "symmetry": "Ag", "allowed_in": "Raman", "gruneisen_parameter": 0.58, "slope_cm-1_per_GPa": 2.9, "kinetic_energy_and_motion": "O 91%; bends Si₂O₇ groups"}, {"frequency_cm-1": 416, "symmetry": "Ag", "allowed_in": "Raman", "gruneisen_parameter": 0.72, "slope_cm-1_per_GPa": 3.7, "kinetic_energy_and_motion": "O 91%; bends Si₂O₇ groups"}, {"frequency_cm-1": 428, "symmetry": "Au", "allowed_in": "infrared", "gruneisen_parameter": 0.04, "slope_cm-1_per_GPa": 0.2, "kinetic_energy_and_motion": "O 78%, Si 21%; bends Si₂O₇ groups"}, {"frequency_cm-1": 430, "symmetry": "Ag", "allowed_in": "Raman", "gruneisen_parameter": 0.42, "slope_cm-1_per_GPa": 2.2, "kinetic_energy_and_motion": "O 82%, Si 17%; bends Si₂O₇ groups"}, {"frequency_cm-1": 435, "symmetry": "Au", "allowed_in": "infrared", "gruneisen_parameter": 0.43, "slope_cm-1_per_GPa": 2.3, "kinetic_energy_and_motion": "O 79%, Si 20%; bends Si₂O₇ groups"}, {"frequency_cm-1": 441, "symmetry": "Ag", "allowed_in": "Raman", "gruneisen_parameter": 0.75, "slope_cm-1_per_GPa": 4.1, "kinetic_energy_and_motion": "O 90%; bends Si₂O₇ groups"}, {"frequency_cm-1": 450, "symmetry": "Au", "allowed_in": "infrared", "gruneisen_parameter": 0.42, "slope_cm-1_per_GPa": 2.4, "kinetic_energy_and_motion": "O 81%, Si 18%; bends Si₂O₇ groups"}, {"frequency_cm-1": 457, "symmetry": "Ag", "allowed_in": "Raman", "gruneisen_parameter": 0.21, "slope_cm-1_per_GPa": 1.2, "kinetic_energy_and_motion": "O 78%, Si 21%; bends Si₂O₇ groups"}, {"frequency_cm-1": 461, "symmetry": "Au", "allowed_in": "infrared", "gruneisen_parameter": 0.47, "slope_cm-1_per_GPa": 2.7, "kinetic_energy_and_motion": "O 81%, Si 19%; bends Si₂O₇ groups"}, {"frequency_cm-1": 464, "symmetry": "Au", "allowed_in": "infrared", "gruneisen_parameter": 0.31, "slope_cm-1_per_GPa": 1.8, "kinetic_energy_and_motion": "O 81%, Si 18%; bends Si₂O₇ groups"}, {"frequency_cm-1": 471, "symmetry": "Ag", "allowed_in": "Raman", "gruneisen_parameter": 0.35, "slope_cm-1_per_GPa": 2.0, "kinetic_energy_and_motion": "O 79%, Si 19%; bends Si₂O₇ groups"}, {"frequency_cm-1": 483, "symmetry": "Au", "allowed_in": "infrared", "gruneisen_parameter": 0.34, "slope_cm-1_per_GPa": 2.0, "kinetic_energy_and_motion": "O 81%, Si 19%; bends Si₂O₇ groups"}, {"frequency_cm-1": 485, "symmetry": "Ag", "allowed_in": "Raman", "gruneisen_parameter": 0.3, "slope_cm-1_per_GPa": 1.8, "kinetic_energy_and_motion": "O 72%, Si 27%; bends Si₂O₇ groups"}, {"frequency_cm-1": 488, "symmetry": "Au", "allowed_in": "infrared", "gruneisen_parameter": 0.11, "slope_cm-1_per_GPa": 0.7, "kinetic_energy_and_motion": "O 75%, Si 24%; bends Si₂O₇ groups"}, {"frequency_cm-1": 491, "symmetry": "Ag", "allowed_in": "Raman", "gruneisen_parameter": 0.49, "slope_cm-1_per_GPa": 3.0, "kinetic_energy_and_motion": "O 81%, Si 19%; bends Si₂O₇ groups"}, {"frequency_cm-1": 494, "symmetry": "Au", "allowed_in": "infrared", "gruneisen_parameter": 0.28, "slope_cm-1_per_GPa": 1.7, "kinetic_energy_and_motion": "O 76%, Si 23%; bends Si₂O₇ groups"}, {"frequency_cm-1": 499, "symmetry": "Ag", "allowed_in": "Raman", "gruneisen_parameter": 0.19, "slope_cm-1_per_GPa": 1.1, "kinetic_energy_and_motion": "O 68%, Si 31%; bends Si₂O₇ groups"}, {"frequency_cm-1": 501, "symmetry": "Au", "allowed_in": "infrared", "gruneisen_parameter": 0.21, "slope_cm-1_per_GPa": 1.3, "kinetic_energy_and_motion": "O 72%, Si 27%; bends Si₂O₇ groups"}, {"frequency_cm-1": 507, "symmetry": "Au", "allowed_in": "infrared", "gruneisen_parameter": 0.16, "slope_cm-1_per_GPa": 1.0, "kinetic_energy_and_motion": "O 77%, Si 22%; bends Si₂O₇ groups"}, {"frequency_cm-1": 508, "symmetry": "Ag", "allowed_in": "Raman", "gruneisen_parameter": 0.19, "slope_cm-1_per_GPa": 1.2, "kinetic_energy_and_motion": "O 73%, Si 26%; bends Si₂O₇ groups"}, {"frequency_cm-1": 532, "symmetry": "Ag", "allowed_in": "Raman", "gruneisen_parameter": 0.2, "slope_cm-1_per_GPa": 1.3, "kinetic_energy_and_motion": "O 78%, Si 21%; bends Si₂O₇ groups"}, {"frequency_cm-1": 539, "symmetry": "Ag", "allowed_in": "Raman", "gruneisen_parameter": 0.23, "slope_cm-1_per_GPa": 1.5, "kinetic_energy_and_motion": "O 80%, Si 19%; bends Si₂O₇ groups"}, {"frequency_cm-1": 540, "symmetry": "Au", "allowed_in": "infrared", "gruneisen_parameter": 0.36, "slope_cm-1_per_GPa": 2.4, "kinetic_energy_and_motion": "O 80%, Si 19%; bends Si₂O₇ groups"}, {"frequency_cm-1": 549, "symmetry": "Au", "allowed_in": "infrared", "gruneisen_parameter": 0.39, "slope_cm-1_per_GPa": 2.6, "kinetic_energy_and_motion": "O 78%, Si 22%; bends Si₂O₇ groups"}, {"frequency_cm-1": 552, "symmetry": "Ag", "allowed_in": "Raman", "gruneisen_parameter": 0.36, "slope_cm-1_per_GPa": 2.5, "kinetic_energy_and_motion": "O 76%, Si 23%; bends Si₂O₇ groups"}, {"frequency_cm-1": 560, "symmetry": "Au", "allowed_in": "infrared", "gruneisen_parameter": 0.42, "slope_cm-1_per_GPa": 2.9, "kinetic_energy_and_motion": "O 82%, Si 16%; bends Si₂O₇ groups"}, {"frequency_cm-1": 563, "symmetry": "Ag", "allowed_in": "Raman", "gruneisen_parameter": 0.38, "slope_cm-1_per_GPa": 2.6, "kinetic_energy_and_motion": "O 84%; bends Si₂O₇ groups"}, {"frequency_cm-1": 690, "symmetry": "Au", "allowed_in": "infrared", "gruneisen_parameter": 0.57, "slope_cm-1_per_GPa": 4.9, "kinetic_energy_and_motion": "O 55%, Si 44%; stretches Si–O symmetrically"}, {"frequency_cm-1": 697, "symmetry": "Ag", "allowed_in": "Raman", "gruneisen_parameter": 0.51, "slope_cm-1_per_GPa": 4.4, "kinetic_energy_and_motion": "O 61%, Si 39%; stretches Si–O symmetrically"}, {"frequency_cm-1": 697, "symmetry": "Au", "allowed_in": "infrared", "gruneisen_parameter": 0.76, "slope_cm-1_per_GPa": 6.5, "kinetic_energy_and_motion": "O 57%, Si 43%; stretches Si–O symmetrically"}, {"frequency_cm-1": 700, "symmetry": "Ag", "allowed_in": "Raman", "gruneisen_parameter": 0.69, "slope_cm-1_per_GPa": 6.0, "kinetic_energy_and_motion": "O 60%, Si 40%; stretches Si–O symmetrically"}, {"frequency_cm-1": 838, "symmetry": "Ag", "allowed_in": "Raman", "gruneisen_parameter": 0.4, "slope_cm-1_per_GPa": 4.1, "kinetic_energy_and_motion": "O 85%; stretches Si–O"}, {"frequency_cm-1": 838, "symmetry": "Au", "allowed_in": "infrared", "gruneisen_parameter": 0.43, "slope_cm-1_per_GPa": 4.4, "kinetic_energy_and_motion": "O 84%, Si 16%; stretches Si–O"}, {"frequency_cm-1": 850, "symmetry": "Ag", "allowed_in": "Raman", "gruneisen_parameter": 0.52, "slope_cm-1_per_GPa": 5.5, "kinetic_energy_and_motion": "O 85%; stretches Si–O"}, {"frequency_cm-1": 850, "symmetry": "Au", "allowed_in": "infrared", "gruneisen_parameter": 0.47, "slope_cm-1_per_GPa": 5.0, "kinetic_energy_and_motion": "O 81%, Si 19%; stretches Si–O"}, {"frequency_cm-1": 870, "symmetry": "Au", "allowed_in": "infrared", "gruneisen_parameter": 0.47, "slope_cm-1_per_GPa": 5.1, "kinetic_energy_and_motion": "O 59%, Si 40%; stretches Si–O antisymmetrically"}, {"frequency_cm-1": 885, "symmetry": "Ag", "allowed_in": "Raman", "gruneisen_parameter": 0.48, "slope_cm-1_per_GPa": 5.3, "kinetic_energy_and_motion": "O 58%, Si 42%; stretches Si–O antisymmetrically"}, {"frequency_cm-1": 885, "symmetry": "Au", "allowed_in": "infrared", "gruneisen_parameter": 0.26, "slope_cm-1_per_GPa": 2.8, "kinetic_energy_and_motion": "O 66%, Si 34%; stretches Si–O"}, {"frequency_cm-1": 890, "symmetry": "Ag", "allowed_in": "Raman", "gruneisen_parameter": 0.28, "slope_cm-1_per_GPa": 3.1, "kinetic_energy_and_motion": "O 61%, Si 39%; stretches Si–O antisymmetrically"}, {"frequency_cm-1": 896, "symmetry": "Au", "allowed_in": "infrared", "gruneisen_parameter": 0.35, "slope_cm-1_per_GPa": 3.9, "kinetic_energy_and_motion": "O 69%, Si 30%; stretches Si–O"}, {"frequency_cm-1": 903, "symmetry": "Au", "allowed_in": "infrared", "gruneisen_parameter": 0.4, "slope_cm-1_per_GPa": 4.4, "kinetic_energy_and_motion": "O 67%, Si 33%; stretches Si–O"}, {"frequency_cm-1": 908, "symmetry": "Ag", "allowed_in": "Raman", "gruneisen_parameter": 0.39, "slope_cm-1_per_GPa": 4.4, "kinetic_energy_and_motion": "O 60%, Si 40%; stretches Si–O antisymmetrically"}, {"frequency_cm-1": 912, "symmetry": "Au", "allowed_in": "infrared", "gruneisen_parameter": 0.33, "slope_cm-1_per_GPa": 3.8, "kinetic_energy_and_motion": "O 61%, Si 38%; stretches Si–O antisymmetrically"}, {"frequency_cm-1": 918, "symmetry": "Ag", "allowed_in": "Raman", "gruneisen_parameter": 0.31, "slope_cm-1_per_GPa": 3.6, "kinetic_energy_and_motion": "O 67%, Si 32%; stretches Si–O"}, {"frequency_cm-1": 925, "symmetry": "Ag", "allowed_in": "Raman", "gruneisen_parameter": 0.46, "slope_cm-1_per_GPa": 5.2, "kinetic_energy_and_motion": "O 62%, Si 38%; stretches Si–O"}, {"frequency_cm-1": 938, "symmetry": "Au", "allowed_in": "infrared", "gruneisen_parameter": 0.24, "slope_cm-1_per_GPa": 2.8, "kinetic_energy_and_motion": "O 66%, Si 34%; stretches Si–O antisymmetrically"}, {"frequency_cm-1": 942, "symmetry": "Ag", "allowed_in": "Raman", "gruneisen_parameter": 0.31, "slope_cm-1_per_GPa": 3.6, "kinetic_energy_and_motion": "O 80%, Si 20%; stretches Si–O antisymmetrically"}, {"frequency_cm-1": 947, "symmetry": "Ag", "allowed_in": "Raman", "gruneisen_parameter": 0.34, "slope_cm-1_per_GPa": 4.0, "kinetic_energy_and_motion": "O 64%, Si 35%; stretches Si–O"}, {"frequency_cm-1": 948, "symmetry": "Au", "allowed_in": "infrared", "gruneisen_parameter": 0.16, "slope_cm-1_per_GPa": 1.9, "kinetic_energy_and_motion": "O 77%, Si 23%; stretches Si–O antisymmetrically"}, {"frequency_cm-1": 953, "symmetry": "Ag", "allowed_in": "Raman", "gruneisen_parameter": -0.15, "slope_cm-1_per_GPa": -1.8, "kinetic_energy_and_motion": "O 80%, Si 20%; stretches Si–O antisymmetrically"}, {"frequency_cm-1": 962, "symmetry": "Au", "allowed_in": "infrared", "gruneisen_parameter": 0.13, "slope_cm-1_per_GPa": 1.6, "kinetic_energy_and_motion": "O 72%, Si 28%; stretches Si–O antisymmetrically"}, {"frequency_cm-1": 970, "symmetry": "Ag", "allowed_in": "Raman", "gruneisen_parameter": 0.19, "slope_cm-1_per_GPa": 2.2, "kinetic_energy_and_motion": "O 60%, Si 40%; stretches Si–O antisymmetrically"}, {"frequency_cm-1": 974, "symmetry": "Au", "allowed_in": "infrared", "gruneisen_parameter": 0.25, "slope_cm-1_per_GPa": 3.0, "kinetic_energy_and_motion": "O 58%, Si 42%; stretches Si–O antisymmetrically"}, {"frequency_cm-1": 976, "symmetry": "Ag", "allowed_in": "Raman", "gruneisen_parameter": 0.58, "slope_cm-1_per_GPa": 7.0, "kinetic_energy_and_motion": "O 55%, Si 45%; stretches Si–O antisymmetrically"}, {"frequency_cm-1": 985, "symmetry": "Au", "allowed_in": "infrared", "gruneisen_parameter": 0.47, "slope_cm-1_per_GPa": 5.7, "kinetic_energy_and_motion": "O 56%, Si 44%; stretches Si–O antisymmetrically"}, {"frequency_cm-1": 986, "symmetry": "Ag", "allowed_in": "Raman", "gruneisen_parameter": 0.49, "slope_cm-1_per_GPa": 6.0, "kinetic_energy_and_motion": "O 54%, Si 46%; stretches Si–O antisymmetrically"}, {"frequency_cm-1": 994, "symmetry": "Ag", "allowed_in": "Raman", "gruneisen_parameter": 0.31, "slope_cm-1_per_GPa": 3.8, "kinetic_energy_and_motion": "O 57%, Si 43%; stretches Si–O antisymmetrically"}, {"frequency_cm-1": 999, "symmetry": "Au", "allowed_in": "infrared", "gruneisen_parameter": 0.36, "slope_cm-1_per_GPa": 4.5, "kinetic_energy_and_motion": "O 57%, Si 43%; stretches Si–O antisymmetrically"}, {"frequency_cm-1": 1031, "symmetry": "Au", "allowed_in": "infrared", "gruneisen_parameter": 0.43, "slope_cm-1_per_GPa": 5.4, "kinetic_energy_and_motion": "O 60%, Si 40%; stretches Si–O antisymmetrically"}], "bulk_modulus_GPa": 81, "percent_change_of_axes_for_1_percent_of_volume": {"a": 0.28, "b": 0.38, "c": 0.27}}, "ground_state": {"method": "r²SCAN", "program": "dft", "energy_above_hull_meV_per_atom": 0, "magnetic_order": "none"}, "notes_on_the_results": {"notes": ["The line at 50 cm⁻¹ moves too unevenly on the two sides to have a single slope. Squeezing and stretching give Grüneisen parameters of 4.23 and 0.86. Any other figure for such a line is the mean of the two sides', and counts as no value.", "A separate calculation of its harmonic spectrum, by frozen waves, found no imaginary mode at its own wavevectors."]}, "run_times": {"this_property": ["r²SCAN relaxation in a fixed cell, 9 runs (44 atoms, 72 k-points): from 66 s (3 steps) to 2.8 min (6 steps) on 16 vCPUs, summing to 16 min.", "r²SCAN DFPT Γ-point phonons with their ground state, 3 runs (44 atoms, 16 k-points): 1.8 to 2.6 min each on 16 vCPUs (AMD EPYC), summing to 6.8 min.", "Together these used 6.1 vCPU-hours."]}}